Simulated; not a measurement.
{"material": "amorphous SiO₂/largely crystalline HfO₂ with an oxide layer of 50% Ra and 50% Th", "family": "dipole layers between amorphous silica and largely crystalline hafnia", "design": {"dopant": "Ra", "codopant": "Th", "share": 50}, "added_cations_1e14_per_cm2": {"Ra": 3.63, "Th": 3.63}, "method": "Learned potentials made this structure. NEP89 quenched the two films, and PET-MAD relaxed them, and then, with every mass set to 25 u, melted the middle of the stack at 5000 K, held it at 3200 K for 4.5 ps, cooled it to 1400 K in 9 ps and then to 100 K, and relaxed it. r²SCAN at 500 eV (PAW, Γ point, dipole correction) then relaxed it for up to 12 steps, towards 0.12 eV/Å. Atoms tagged 0 stayed where the potentials put them, and those tagged 2 moved as one body. The undoped stacks' and crystalline oxides' values were calculated beforehand in the DFT code, with the same PAW files. A threshold shift is the vacuum step of a blank, which is the same stack with a layer of HfO₂, less this stack's.", "check_against_measurements": "This method missed its check: for six elements, differences between mean shifts were 0.32 V off, where 0.25 was allowed and predicting no change gives 0.44. That supports a large change's direction, and not its size. The other quantities are unchecked. No measured shift was compared for Ra. No measured shift was compared for Th.", "limits": "There is no silicon channel, gate metal or fixed charge, and the layer was put at the interface by hand. The potentials have no explicit long-range electrostatics. PET-MAD's energies favour large dipoles more than r²SCAN's do, so it probably exaggerates differences between layers. The slab's free faces can set its gap. The melt's height is fixed by an assumed volume for each oxide, which the added thickness mostly repeats.", "note": "This is one small glass. Its step scatters from glass to glass by 0.6 to 1.2 V, depending on the layer, so only the mean of many is a prediction. A state's shares are as the DFT code divides it among the atoms, and another division would give other shares.", "zero_of_the_shifts": "The blank only adds HfO₂ to HfO₂, which should shift nothing, yet its vacuum step lies 0.26 ± 0.05 V from that of the stack with no layer, for an unknown cause. So the zero of these shifts is unsure by about that much, and those from the blank were mostly more negative than the measured ones.", "threshold_shift_of_all_cells_V": {"mean": -0.759, "standard_error": 0.076, "cells": 128, "mean_from_the_stack_with_no_layer": -0.494}, "r2SCAN": {"vacuum_step_hafnia_less_silica_eV": -1.107, "slab_gap_eV": 3.698, "highest_filled_state_shares": {"O": 0.86, "Si": 0.0, "Hf": 0.01, "Th": 0.1, "Ra": 0.03}, "lowest_empty_state_shares": {"O": 0.58, "Si": 0.03, "Hf": 0.05, "Th": 0.13, "Ra": 0.2}, "threshold_shift_V": -0.892, "largest_force_left_eV_per_angstrom": 0.149, "dopants": {"Ra": {"effective_coordination_number": 5.4, "oxygen_bond_angstrom": 2.773, "share_of_its_oxygens_on_Si": 0.24, "share_of_its_oxygens_on_Hf": 0.53}, "Th": {"effective_coordination_number": 4.8, "oxygen_bond_angstrom": 2.285, "share_of_its_oxygens_on_Si": 0.41, "share_of_its_oxygens_on_Hf": 0.29}}, "Si_O_Si_bridges": 45, "oxygens_on_one_Si": 6, "O_O_bonds": 0}, "HSE06_on_that_structure": {"vacuum_step_hafnia_less_silica_eV": -1.226, "slab_gap_eV": 4.666}, "structure_from_the_learned_potentials": {"cell_angstrom": [10.5, 10.5, 30.0], "elements": "O O O O Si O O Si O O O Si O O Si O O Si O O O O O O O O O O Si O Si O Si O O Si O Si O O O O Si O Si O O Si O O Si Si Si O O Si O O O O O Si Si O Si Si O Si Si Si O O O O O O O O O O O Hf Hf O Hf Hf O O O O O O O O O O O O O Hf O Hf O Hf O O O Hf O O O O Hf O O O O O Hf O Hf O Hf Hf Hf Hf Hf Hf Hf Hf O O O Hf Hf O O Hf O O O Hf O Hf O Th O O O Ra Th Th O Ra O O O Ra O O Th Ra O O", "tags": "10111101010011110011001101001001100010001001010101010111000000010100100111211111222121211122212122222212121112221111221211211111212212222222111211111111111111111111", "positions_angstrom": [[0.986, 1.824, 10.05], [8.316, 8.392, 5.51], [0.746, 9.353, 15.68], [10.426, 2.721, 12.257], [0.158, 1.31, 11.361], [8.781, 4.972, 12.527], [6.318, 6.711, 5.331], [6.187, 7.665, 12.398], [1.421, 1.264, 5.585], [3.95, 9.99, 10.21], [6.534, 1.057, 6.01], [5.37, 5.598, 6.023], [4.466, 2.182, 9.677], [4.166, 4.911, 9.611], [8.983, 7.691, 10.857], [9.257, 0.636, 11.14], [9.181, 1.003, 5.651], [1.27, 0.757, 8.882], [1.11, 0.154, 12.105], [7.802, 2.635, 12.131], [0.269, 9.429, 5.786], [5.67, 9.144, 5.818], [9.184, 6.332, 10.021], [3.438, 7.479, 9.207], [2.613, 5.385, 7.626], [5.547, 3.773, 11.585], [7.86, 4.992, 8.187], [8.038, 2.604, 7.368], [4.236, 3.563, 10.575], [3.978, 0.631, 5.786], [2.709, 4.539, 6.242], [7.834, 7.768, 12.034], [3.806, 8.409, 10.491], [3.137, 3.019, 6.539], [5.168, 0.045, 8.083], [8.206, 8.943, 8.41], [1.183, 9.793, 9.643], [0.126, 0.5, 6.168], [1.202, 4.577, 5.649], [2.591, 0.856, 7.955], [6.218, 6.19, 13.035], [9.595, 8.329, 7.831], [6.825, 8.054, 6.092], [5.133, 7.734, 11.156], [2.78, 1.459, 6.454], [6.286, 0.493, 10.502], [8.992, 4.563, 5.848], [7.617, 5.494, 13.593], [10.44, 6.802, 5.857], [3.008, 3.317, 11.576], [10.389, 5.257, 6.33], [1.148, 9.262, 11.179], [3.793, 6.082, 8.466], [10.38, 8.27, 11.458], [9.301, 3.788, 10.164], [6.332, 3.078, 12.807], [3.939, 5.173, 5.354], [8.042, 10.459, 7.844], [7.034, 8.044, 7.721], [0.086, 0.824, 7.781], [4.993, 6.322, 7.423], [9.786, 8.22, 6.216], [7.77, 4.099, 6.837], [8.272, 8.864, 9.983], [9.235, 4.966, 9.056], [4.977, 0.624, 9.592], [6.305, 4.276, 6.179], [5.329, 0.082, 6.46], [9.08, 3.578, 11.755], [7.97, 1.132, 6.732], [10.423, 5.112, 7.964], [2.499, 8.401, 11.516], [4.675, 1.742, 19.058], [1.956, 3.524, 20.692], [5.805, 7.075, 24.615], [10.255, 7.05, 20.903], [4.715, 0.042, 21.005], [7.443, 1.894, 18.874], [3.062, 10.407, 17.306], [1.944, 0.124, 20.745], [8.567, 1.823, 22.853], [1.847, 8.82, 24.241], [4.434, 0.072, 23.142], [7.253, 3.549, 20.845], [9.681, 3.573, 23.142], [6.118, 5.317, 20.554], [5.846, 5.318, 22.659], [5.882, 8.903, 13.361], [7.227, 0.102, 20.701], [7.306, 7.036, 20.672], [8.247, 7.069, 24.667], [2.995, 0.071, 24.666], [3.318, 5.322, 22.854], [2.257, 5.622, 19.286], [0.554, 7.073, 24.613], [9.989, 5.179, 18.979], [5.805, 3.571, 24.617], [0.597, 8.819, 22.656], [2.995, 3.571, 24.669], [1.847, 5.321, 24.241], [8.246, 0.07, 24.665], [7.099, 8.82, 24.242], [9.15, 0.069, 17.113], [1.847, 1.819, 24.241], [4.83, 5.275, 18.996], [0.595, 5.322, 22.655], [10.016, 1.913, 18.91], [0.717, 8.96, 20.577], [4.724, 7.067, 20.93], [3.318, 1.822, 22.853], [8.569, 8.82, 22.852], [8.567, 5.322, 22.851], [8.75, 7.112, 19.167], [4.821, 8.905, 18.96], [4.732, 3.565, 20.971], [10.008, 8.852, 19.019], [8.246, 3.572, 24.669], [5.845, 1.813, 22.659], [3.691, 7.104, 18.982], [0.595, 1.812, 22.657], [3.479, 3.53, 19.24], [9.906, 0.128, 20.91], [7.098, 1.819, 24.243], [6.135, 8.832, 20.51], [3.414, 10.478, 19.306], [0.747, 5.181, 20.54], [0.827, 1.826, 20.494], [8.622, 3.534, 19.385], [4.432, 3.572, 23.145], [6.081, 1.792, 20.547], [2.995, 7.071, 24.667], [5.846, 8.819, 22.659], [2.304, 8.481, 19.486], [9.684, 0.072, 23.14], [7.098, 5.321, 24.243], [3.318, 8.821, 22.852], [0.555, 3.573, 24.611], [4.433, 7.073, 23.142], [5.805, 0.072, 24.615], [0.554, 0.071, 24.613], [9.927, 3.54, 20.997], [8.649, 0.086, 19.137], [7.475, 5.186, 18.868], [9.684, 7.072, 23.14], [8.424, 10.196, 14.207], [9.122, 8.801, 15.738], [8.231, 6.391, 14.734], [0.748, 2.676, 15.546], [8.644, 7.151, 17.203], [3.251, 8.901, 14.931], [2.196, 2.805, 13.649], [1.022, 0.938, 16.786], [2.12, 1.782, 18.856], [6.146, 5.912, 16.595], [3.715, 7.053, 17.004], [5.786, 1.708, 13.413], [3.497, 3.618, 17.276], [5.064, 1.719, 16.293], [6.835, 4.076, 14.04], [2.882, 4.523, 14.517], [7.392, 0.12, 12.359], [1.5, 5.149, 16.556], [2.928, 1.087, 14.889], [7.506, 8.846, 18.933]]}, "structure_after_r2SCAN": {"cell_angstrom": [10.5, 10.5, 30.0], "elements": "O O O O Si O O Si O O O Si O O Si O O Si O O O O O O O O O O Si O Si O Si O O Si O Si O O O O Si O Si O O Si O O Si Si Si O O Si O O O O O Si Si O Si Si O Si Si Si O O O O O O O O O O O Hf Hf O Hf Hf O O O O O O O O O O O O O Hf O Hf O Hf O O O Hf O O O O Hf O O O O O Hf O Hf O Hf Hf Hf Hf Hf Hf Hf Hf O O O Hf Hf O O Hf O O O Hf O Hf O Th O O O Ra Th Th O Ra O O O Ra O O Th Ra O O", "tags": "10111101010011110011001101001001100010001001010101010111000000010100100111211111222121211122212122222212121112221111221211211111212212222222111211111111111111111111", "positions_angstrom": [[1.01, 1.829, 10.043], [8.316, 8.392, 5.51], [0.949, 9.135, 15.371], [10.494, 2.722, 12.256], [0.213, 1.311, 11.373], [8.86, 4.978, 12.515], [6.318, 6.711, 5.331], [6.217, 7.633, 12.266], [1.421, 1.264, 5.585], [3.964, 10.003, 10.2], [6.534, 1.057, 6.01], [5.37, 5.598, 6.023], [4.513, 2.181, 9.62], [4.204, 4.914, 9.579], [9.033, 7.7, 10.833], [9.326, 0.614, 11.163], [9.181, 1.003, 5.651], [1.27, 0.757, 8.882], [1.184, 0.16, 12.086], [7.879, 2.623, 12.069], [0.269, 9.429, 5.786], [5.67, 9.144, 5.818], [9.204, 6.34, 10.0], [3.406, 7.489, 9.167], [2.613, 5.385, 7.626], [5.604, 3.735, 11.5], [7.86, 4.992, 8.187], [8.038, 2.604, 7.368], [4.274, 3.556, 10.52], [3.978, 0.631, 5.786], [2.709, 4.539, 6.242], [7.877, 7.749, 11.994], [3.832, 8.414, 10.44], [3.137, 3.019, 6.539], [5.168, 0.045, 8.083], [8.206, 8.943, 8.41], [1.207, 9.786, 9.629], [0.126, 0.5, 6.168], [1.202, 4.577, 5.649], [2.591, 0.856, 7.955], [6.243, 6.138, 12.853], [9.595, 8.329, 7.831], [6.825, 8.054, 6.092], [5.196, 7.71, 10.994], [2.78, 1.459, 6.454], [6.331, 0.469, 10.481], [8.992, 4.563, 5.848], [7.628, 5.505, 13.506], [10.44, 6.802, 5.857], [3.042, 3.322, 11.501], [10.389, 5.257, 6.33], [1.204, 9.267, 11.17], [3.793, 6.082, 8.466], [10.435, 8.264, 11.441], [9.348, 3.791, 10.152], [6.403, 3.049, 12.706], [3.939, 5.173, 5.354], [8.042, 10.459, 7.844], [7.034, 8.044, 7.721], [0.086, 0.824, 7.781], [4.993, 6.322, 7.423], [9.786, 8.22, 6.216], [7.77, 4.099, 6.837], [8.312, 8.881, 9.978], [9.235, 4.966, 9.056], [5.015, 0.624, 9.595], [6.305, 4.276, 6.179], [5.329, 0.082, 6.46], [9.157, 3.575, 11.747], [7.97, 1.132, 6.732], [10.423, 5.112, 7.964], [2.553, 8.395, 11.504], [5.144, 1.385, 18.857], [2.455, 3.213, 20.496], [6.335, 6.759, 24.413], [10.732, 6.738, 20.668], [5.217, -0.275, 20.818], [7.894, 1.604, 18.683], [3.43, 10.004, 17.148], [2.425, -0.165, 20.538], [9.098, 1.507, 22.651], [2.378, 8.504, 24.04], [4.964, -0.244, 22.94], [7.745, 3.253, 20.655], [10.211, 3.257, 22.94], [6.639, 5.031, 20.337], [6.376, 5.002, 22.457], [5.844, 8.862, 13.206], [7.714, -0.251, 20.438], [7.818, 6.745, 20.451], [8.777, 6.753, 24.466], [3.525, -0.245, 24.464], [3.849, 5.006, 22.652], [2.721, 5.315, 19.094], [1.084, 6.757, 24.412], [10.5, 4.798, 18.796], [6.335, 3.255, 24.415], [1.127, 8.503, 22.455], [3.525, 3.255, 24.468], [2.377, 5.005, 24.04], [8.776, -0.246, 24.464], [7.63, 8.504, 24.041], [9.566, -0.138, 16.94], [2.378, 1.503, 24.04], [5.291, 4.993, 18.853], [1.126, 5.006, 22.453], [10.466, 1.59, 18.753], [1.193, 8.669, 20.393], [5.242, 6.767, 20.759], [3.848, 1.506, 22.651], [9.1, 8.504, 22.651], [9.097, 5.006, 22.65], [9.294, 6.784, 18.893], [5.31, 8.59, 18.773], [5.23, 3.22, 20.75], [10.51, 8.62, 18.834], [8.776, 3.257, 24.467], [6.376, 1.497, 22.458], [4.149, 6.801, 18.822], [1.125, 1.496, 22.456], [3.974, 3.194, 19.013], [10.396, -0.165, 20.752], [7.628, 1.503, 24.042], [6.65, 8.492, 20.275], [3.881, 10.152, 19.112], [1.246, 4.856, 20.349], [1.313, 1.532, 20.289], [9.088, 3.227, 19.192], [4.963, 3.256, 22.944], [6.553, 1.47, 20.328], [3.525, 6.755, 24.465], [6.376, 8.503, 22.457], [2.8, 8.164, 19.384], [10.214, -0.244, 22.938], [7.628, 5.005, 24.042], [3.848, 8.505, 22.65], [1.085, 3.257, 24.409], [4.963, 6.757, 22.941], [6.336, -0.244, 24.413], [1.084, -0.245, 24.412], [10.417, 3.222, 20.814], [9.154, -0.207, 18.93], [7.98, 4.912, 18.649], [10.214, 6.756, 22.938], [8.356, 10.0, 14.217], [9.342, 8.561, 15.652], [8.13, 6.405, 14.694], [1.048, 2.592, 15.508], [9.722, 6.78, 16.972], [3.427, 8.49, 14.782], [2.443, 2.757, 13.657], [1.44, 0.693, 16.532], [2.592, 1.508, 18.64], [6.001, 5.116, 16.35], [4.03, 6.748, 16.872], [5.86, 1.694, 13.343], [4.168, 3.288, 17.059], [5.427, 1.144, 16.116], [6.887, 4.06, 13.924], [3.045, 4.55, 14.397], [7.446, 0.068, 12.358], [1.615, 5.133, 16.514], [3.05, 0.914, 14.824], [8.026, 8.475, 18.58]]}, "run_times": ["melt and quench of 2 cells with the learned potential PET-MAD, 64 runs (164 atoms): 2,146 to 8,077 s each on 4 vCPUs (AMD EPYC, Intel Xeon).", "r²SCAN relaxation, 128 runs (164 atoms): 296 to 2,464 s each on 16 vCPUs (AMD EPYC, Intel Xeon).", "HSE06 single point, 4 runs (164 atoms): 992 to 1,272 s each on 16 vCPUs (Intel Xeon)."]}